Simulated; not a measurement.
{"formula": "Zr6InBi2", "space_group": "P-62m", "property": "plasma frequency and Fermi velocity", "method": {"name": "r²SCAN", "program": "The DFT code and BoltzTraP2 26.3.1", "known_error": "In our tests on 28 metals, its plasma frequencies missed the measured ones by 13% in the median and were mostly too high, most of all in the magnets Fe and FeSn, at 1.7 and 2.6 times the measured."}, "notes": ["BoltzTraP2 interpolated the bands from 108 irreducible k-points. The sums over the Fermi surface are at 300 K, without spin–orbit coupling. The plasma frequency is Drude's, unscreened. All electrons are taken to have one mean free path λ, which isn't calculated. Correlations that make electrons heavier are left out."], "structure": {"cell": {"a": 7.809, "c": 4.044}, "sites": [["Zr", "3f", 0.4031, 0, 0], ["Zr", "3g", 0.7492, 0, 0.5], ["In", "1a", 0, 0, 0], ["Bi", "2d", "1/3", "2/3", 0.5]], "relaxed_in": "r²SCAN", "starting_structure": "a calculated one from the Open Quantum Materials Database"}, "values": {"plasma_frequency_eV": 2.08, "rms_fermi_velocity_1e5_m_per_s": 3.51, "resistivity_times_mean_free_path_1e-16_ohm_m2": 40.8, "lowest_plasma_frequency_eV": 1.45, "highest_plasma_frequency_eV": 2.97, "resistivity_times_mean_free_path_along_best_axis_1e-16_ohm_m2": 20.8, "resistivity_times_mean_free_path_along_worst_axis_1e-16_ohm_m2": 78.9}, "ground_state": {"method": "r²SCAN", "program": "dft", "energy_above_hull_meV_per_atom": 13, "magnetic_order": "none"}, "notes_on_the_results": {"notes": ["The plasma frequency is 1.45 eV in the ab plane and 2.97 along c, with a root mean square of 2.08. On their own k-mesh, these sums have 0.32 states per eV and atom at the Fermi level.", "The resistivity times λ is 78.9 × 10⁻¹⁶ Ω m² in the ab plane and 20.8 along c, with a harmonic mean of 40.8."]}, "run_times": {"this_property": ["r²SCAN single point with band energies (9 atoms, 250 k-points, bands at 49 k-points): 25 s on 4 vCPUs (AMD EPYC).", "r²SCAN single point with band energies, 2 runs (9 atoms, 250 k-points): 12 s (bands at 108 k-points) and 22 s (bands at 320 k-points) on 16 vCPUs (AMD EPYC).", "BoltzTraP2, band interpolation and Boltzmann transport, 2 runs (9 atoms, 7 bands): 3 s (49 irreducible k-points) and 4 s (108 irreducible k-points) on 4 vCPUs (AMD EPYC).", "Together these used 11 vCPU-minutes."]}}